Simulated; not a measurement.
{"formula": "SrLa3Mn3CrO12", "space_group": "R3", "property": "dielectric response", "method": {"name": "r²SCAN+U (U = 1.7 eV on Mn and 1 eV on Cr) finite displacements for the vibrations and the Born charges, by forces and Berry phases, and HSE06 perturbation theory for the electronic permittivity, at 0 K, in its magnetic order", "program": "dft", "known_error": "In our tests of this method on magnetic insulators in which HSE06 gave a value, most of them with a U, the electronic permittivity was typically 5% from the measured one (12 crystals, whose mean errors reached 10%), and the static one typically 7% (15, many measured at room temperature, whose mean errors reached 21%)."}, "notes": ["Perturbation theory here doesn't take r²SCAN with spin, so the electronic permittivity is HSE06's, on the same structure.", "The indices and the reflectance, at normal incidence, hold well below the gap and above the vibrations, and the polarisability is by Clausius and Mossotti's relation. A single permittivity is a mean over directions, and the single index and the reflectance follow from the mean electronic permittivity. The principal indices are listed lowest first, and the birefringence is their spread.", "Tensors have x along a and y in the plane of a and b, and a Born tensor is that of the atom at its site's listed position, with a row for each direction of the field. An element's sites are numbered in the structure's order.", "The listed frequencies are harmonic, at Γ and transverse, with each degenerate set given once. Stability away from Γ wasn't calculated.", "The static permittivity is for a cell that keeps its shape, so it leaves out any part from a piezoelectric strain.", "The remaining notes are on the crystal's structure and ground state.", "In our tests on oxides, the gap in r²SCAN with a U missed measured ones by 0.5 eV on average, and was about as often too wide as too narrow.", "r²SCAN+U can choose the wrong magnetic order, or give one to a crystal that really has none."], "caution": "Some of these results are doubtful; see the notes after them.", "values": {"static_permittivity": 32.3, "electronic_permittivity": 9.24, "ionic_permittivity": 23.1, "refractive_index": 3.04, "principal_refractive_indices": [2.767, 3.168, 3.168], "birefringence": 0.401, "reflectance_below_the_gap": 0.255, "electronic_polarisability_Å3_per_formula_unit": 41.1, "static_permittivity_tensor": [[31.3, 0, 0], [0, 31.3, 0], [0, 0, 34.2]], "electronic_permittivity_tensor": [[10.0, 0, 0], [0, 10.0, 0], [0, 0, 7.66]], "born_charges_e": [{"site": "Sr", "mean": 2.45, "tensor": [[2.61, -0.11, 0], [0.11, 2.61, 0], [0, 0, 2.13]]}, {"site": "La1", "mean": 4.09, "tensor": [[4.4, -0.36, 0], [0.36, 4.4, 0], [0, 0, 3.48]]}, {"site": "La2", "mean": 4.49, "tensor": [[4.4, -0.2, 0], [0.2, 4.4, 0], [0, 0, 4.68]]}, {"site": "La3", "mean": 4.59, "tensor": [[4.54, -0.18, 0], [0.18, 4.54, 0], [0, 0, 4.7]]}, {"site": "Mn1", "mean": 3.93, "tensor": [[3.87, -0.72, 0], [0.72, 3.87, 0], [0, 0, 4.06]]}, {"site": "Mn2", "mean": 1.69, "tensor": [[1.97, -1.17, 0], [1.17, 1.97, 0], [0, 0, 1.14]]}, {"site": "Mn3", "mean": 4.14, "tensor": [[4.36, -0.58, 0], [0.58, 4.36, 0], [0, 0, 3.72]]}, {"site": "Cr", "mean": 5.1, "tensor": [[5.03, 0.61, 0], [-0.61, 5.03, 0], [0, 0, 5.25]]}, {"site": "O1", "mean": -3.57, "tensor": [[-4.3, -0.82, -1.67], [-1.05, -2.65, -0.95], [-2.23, -1.0, -3.76]]}, {"site": "O2", "mean": -1.41, "tensor": [[-1.71, 0.37, 0.43], [-0.18, -1.34, 0.16], [0.75, 0.62, -1.19]]}, {"site": "O3", "mean": -3.57, "tensor": [[-2.3, -0.08, -0.07], [-0.37, -4.6, 2.04], [0.12, 2.49, -3.8]]}, {"site": "O4", "mean": -1.61, "tensor": [[-2.29, 0.01, 0.01], [-0.73, -1.58, -0.29], [0.29, -0.75, -0.97]]}], "infrared_active_frequencies_cm-1": [40, 106, 111, 113, 117, 125, 140, 158, 168, 188, 200, 229, 253, 263, 269, 285, 291, 311, 324, 328, 349, 366, 379, 385, 386, 402, 406, 426, 445, 457, 483, 496, 510, 512, 555, 556, 574, 727], "permittivity_that_each_adds": [2.15, 0.1, 0.05, 2.41, 0.53, 0.08, 2.87, 0.81, 4.65, 0.24, 0.03, 0.0, 0.01, 0.32, 0.22, 0.0, 0.81, 0.03, 0.0, 0.43, 0.75, 0.29, 0.06, 2.67, 0.2, 0.05, 0.06, 0.01, 0.0, 0.01, 0.0, 0.01, 0.71, 1.09, 0.53, 0.02, 0.85, 0.0], "other_optical_frequencies_cm-1": [], "highest_polar_longitudinal_frequency_cm-1": 727}, "structure": {"cell": {"a": 5.517, "c": 26.697}, "sites": [["Sr", "3a", 0, 0, 0.0002], ["La", "3a", 0, 0, 0.252], ["La", "3a", 0, 0, 0.4993], ["La", "3a", 0, 0, 0.7481], ["Mn", "3a", 0, 0, 0.3752], ["Mn", "3a", 0, 0, 0.6252], ["Mn", "3a", 0, 0, 0.8744], ["Cr", "3a", 0, 0, 0.1249], ["O", "9b", 0.0033, 0.5577, 0.4999], ["O", "9b", 0.0103, 0.5451, 0.0012], ["O", "9b", 0.114, 0.3405, 0.085], ["O", "9b", 0.1169, 0.3399, 0.5806]], "relaxed_in": "r²SCAN+U (U = 1.7 eV on Mn and 1 eV on Cr)", "starting_structure": "a calculated one from the Alexandria database"}, "ground_state": {"method": "r²SCAN+U", "program": "dft", "energy_above_hull_meV_per_atom": 9, "magnetic_order": "ferrimagnetic"}, "notes_on_the_results": {"notes": ["Those differ slightly, which adds to the error of any difference between the runs, and can by itself fail a check.", "Of the 23.1 that the ions add to the mean permittivity, 4.65 comes from the vibration at 168 cm⁻¹ (kinetic energy 27% O, 25% La, 25% Sr and 18% Mn), 2.87 from that at 140 cm⁻¹ (56% La and 21% O) and 2.67 from that at 385 cm⁻¹ (50% O and 46% Mn). The lowest vibration that adds 0.1 or more is at 40 cm⁻¹ (87% O and 11% La), and adds 2.15. The polar vibrations' mean frequency, weighted by what each adds and taken over inverse squares, is 107 cm⁻¹.", "The lowest optical vibration's kinetic energy is 87% O and 11% La, and the highest one's 95% O.", "Where the gap without exact exchange is narrow or closed, as it is here, HSE06's electronic permittivity can be far off.", "For comparison, the crystal was relaxed again and calculated wholly in PBEsol, with a U of 2.8 eV on Cr and 3.9 eV on Mn. Its volume there is 1.2% smaller. Its gap on the k-mesh is then 0.48 eV. That gives a mean electronic permittivity of 12.06 and a static one of 39.1, with the lowest vibration at 28 cm⁻¹. That relaxation, and any run in PBEsol with phonons or Berry phases, count in this record's times, but not in its values."]}, "run_times": {"this_property": ["r²SCAN+U finite-difference Γ-point phonons with their ground state (20 atoms, 196 k-points, spin-polarised): 12 min on 16 vCPUs (AMD EPYC).", "r²SCAN+U single point with Berry-phase polarisation, 41 runs (20 atoms, 7×7×7 k-mesh, spin-polarised): 50 s to 4.1 min each on 16 vCPUs, summing to 77 min.", "HSE06 single point (20 atoms, 32 k-points, spin-polarised): 43 s on 16 vCPUs (AMD EPYC).", "HSE06 DFPT permittivity and Born charges with their ground state (20 atoms, 32 k-points, further k-points of its own for the field's response, spin-polarised): 43 min on 32 vCPUs (Intel Xeon).", "r²SCAN+U finite-difference Γ-point phonons with their ground state (20 atoms, 864 k-points, spin-polarised): 87 min on 16 vCPUs (AMD EPYC).", "PBEsol+U single point, 3 runs (20 atoms, spin-polarised): from 14 s (25 k-points, light settings) to 24 s (49 k-points) on 4 vCPUs (AMD EPYC), summing to 53 s.", "PBEsol+U single point, 2 runs (20 atoms, spin-polarised): 21 s (196 k-points) and 23 s (200 k-points) on 16 vCPUs (AMD EPYC).", "PBEsol+U relaxation (20 atoms, 81 k-points, spin-polarised, 7 steps): 26 s on 16 vCPUs (AMD EPYC).", "PBEsol+U search for the lowest filling of the orbitals (20 atoms, 16 k-points, spin-polarised, light settings): 31 s on 4 vCPUs (AMD EPYC).", "PBEsol+U single point with band energies, 3 runs (20 atoms, 196 k-points, spin-polarised): from 32 s (bands at 45 k-points) to 38 s (bands at 101 k-points) on 16 vCPUs (AMD EPYC), summing to 1.8 min.", "PBEsol+U DFPT Γ-point phonons, permittivity and Born charges with their ground state (20 atoms, 196 k-points, further k-points of its own for the field's response, spin-polarised): 11 min on 16 vCPUs (Intel Xeon).", "PBEsol+U DFPT Γ-point phonons with their ground state (20 atoms, 864 k-points, spin-polarised): 13 min on 16 vCPUs (AMD EPYC).", "Together these used 78 vCPU-hours."]}}